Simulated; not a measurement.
{"formula": "Li3Mn2USe6", "space_group": "C2/m", "property": "effective masses", "method": {"name": "r²SCAN without spin–orbit coupling or phonons, as the bare bands' conductivity masses, averaged over each edge's carriers at 300 K", "program": "The DFT code and BoltzTraP2 26.3.1", "known_error": "We have no test on magnets or on f bands, whose masses depend strongly on the functional."}, "notes": ["A carrier's mass is the harmonic mean over directions.", "The distance to the next band is the least at one k-point, among the states within 0.1 eV of the edge.", "A density-of-states mass is that of one band with both spins which would hold as many carriers.", "The moments are held in their order, which a real crystal may have lost at 300 K. Another order, even of nearly the same energy, can halve or double a heavy mass.", "In reality an actinide's 5f bands are much changed by spin–orbit coupling and by correlation, which are left out, so the figures for any edge that is made of them are only a rough guide.", "Coordinates of k are in the reciprocal axes of the conventional cell.", "The remaining notes are on the crystal's structure and ground state.", "A partly filled 5f shell has several states in r²SCAN, and a calculation can end in one that is up to 0.1 eV per atom above the lowest, with another gap and another ranking of the magnetic orders.", "The ground state's moments on uranium are the spins alone, without the orbital moments that spin–orbit coupling brings. The real moments on uranium, and their order, may be quite different, or they may vanish.", "r²SCAN puts the filled 5f levels of uranium too high and the empty ones too low, so the real gap may be much wider than r²SCAN's.", "r²SCAN can choose the wrong magnetic order, or give one to a crystal that really has none."], "caution": "Some of these results are doubtful; see the notes after them.", "structure": {"cell": {"a": 6.713, "b": 11.625, "c": 6.808, "beta": 109.13}, "sites": [["Li", "2a", 0, 0, 0], ["Li", "4g", 0, 0.3367, 0], ["Mn", "4h", 0, 0.1673, 0.5], ["U", "2d", 0, 0.5, 0.5], ["Se", "4i", 0.2424, 0, 0.7432], ["Se", "8j", 0.2498, 0.1692, 0.2551]], "relaxed_in": "r²SCAN", "starting_structure": "a calculated one from the Alexandria database"}, "values": {"electron_mass_mₑ": 2.4, "electron_masses_by_direction_mₑ": {"at 7° from [101]": 1.3, "along b": 3.9, "at 8° from [10−1]": 5.1}, "electron_density_of_states_mass_mₑ": 2.7, "effective_density_of_conduction_states_at_300_K_per_cm3": 1.1e+20, "conduction_bottom_at": "near k = (0.2, 0, 0.35)", "distance_to_the_next_conduction_band_of_its_spin_eV": 0.15, "distance_to_the_conduction_bottom_of_the_other_spin_eV": 0.64, "hole_mass_mₑ": 0.7, "hole_masses_by_direction_mₑ": {"along b": 0.43, "at 2° from [101]": 0.75, "along [10−1]": 1.5}, "hole_density_of_states_mass_mₑ": 1.1, "effective_density_of_valence_states_at_300_K_per_cm3": 3e+19, "valence_top_at": "near k = (0.35, 0.02, 0.36)", "distance_to_the_next_valence_band_of_its_spin_eV": 0.1, "distance_to_the_valence_top_of_the_other_spin_eV": 1.11}, "ground_state": {"method": "r²SCAN", "program": "dft", "energy_above_hull_meV_per_atom": 0, "magnetic_order": "ferromagnetic", "kind_of_order_is_decided_in_this_method": false}, "notes_on_the_results": {"notes": ["HSE06 puts the valence top at zone-boundary point k = (0, 1, 0), so the holes' masses may differ from these.", "The gap of these bands, 0.40 eV, is well under HSE06's, 1.14, so their edges may be other states than the real ones, or have other shapes.", "The real crystal may be a metal, without these band edges.", "The remaining notes are on the crystal's structure and ground state.", "The magnetic order is undecided, since the lowest states are too close to rank with confidence.", "The gap depends on the order: in r²SCAN and on the same k-points, another state, with opposed spins and no net moment, has a gap that is 0.16 eV wider."]}, "run_times": {"this_property": ["r²SCAN single point with band energies, 6 runs (12 atoms, 192 k-points, spin-polarised): from 27 s (bands at 2 k-points) to 49 s (bands at 320 k-points) on 16 vCPUs, summing to 3.8 min.", "BoltzTraP2, band interpolation and Boltzmann transport (12 atoms, 5 bands, 573 irreducible k-points): 7 s on 4 vCPUs (AMD EPYC).", "Together these used 61 vCPU-minutes."]}}